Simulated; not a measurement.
{"step": "RuO2* → RuO* + O*", "covered_by": "O*, 4 in the cell, or 3.9 a nm²", "face": "Ru(0001)", "about": "Part of a network of reactions for the thermal atomic layer deposition of Ru on itself. The slab was cut from the crystal at rev-vdW-DF2's lattice (a = 2.711, c = 4.276 Å), and is 6.4 Å thick, with its lowest 50% of atoms held. In rev-vdW-DF2's tests of this slab with Cl, CO and an adatom, a finer k-mesh than the energies' moved an energy of adsorption by up to 0.01 eV (0.5%), a wider cell (where the site was the same) by 0.01 eV (0.6%), and more held layers by 0.07 eV (3.3%), where the percentages are of those energies' mean size.", "method": "Plane-wave PAW DFT in our DFT code. rev-vdW-DF2 made the structures and vibrations, from starts that learned potentials proposed, and r²SCAN+rVV10, optB88-vdW and RPBE are single points on those structures. optB88-vdW is close kin to rev-vdW-DF2, so their agreement shows little. RPBE has no dispersion, so it binds large fragments too weakly, to the slab and to each other. A star marks what is adsorbed. Energies are electronic, with no zero-point energy unless they say so. PET-MAD ran with D3 dispersion. The slab is Ru64, with its lowest 32 atoms held, in a cell of 1.02 nm² by 22.5 Å, with a dipole correction. Its k-mesh is 2×2 shifted for structures and 3×3 shifted for energies, which are extrapolated from a Gaussian smearing of 0.2 eV. Each energy had a search for lower electronic states. rev-vdW-DF2's also tested for a magnet, and the other methods have spin only where it found one. In a bond or a structure the slab's atoms are marked (s) and the layer's (l), and z is from the slab's highest atom under the layer alone. Atoms count as bonded within 1.22 times the sum of their covalent radii plus 0.1 Å, and hollows of different stacking aren't told apart. Wavenumbers are with the slab held still, so by the reduced mass the stretch of a bond to one of its atoms is too low, by up to about half where that atom is much the lighter. The layer is held still too, so the stretch of a heavy atom's bond to one of its light atoms can be several times too low. The layer's copies are spectators, and whatever the equation names is added to them. Every structure has that same count, which stay whole on the slab but are arranged anew, and its energy is taken against the layer alone, as its own search arranged it, which needn't be the lowest way. What is added can squeeze the spectators into the rest of a small cell, which can cost more than on a wide face at this coverage. Only a metal atom that is added, bare or in a complex, may bond to spectators, and not if one of its ligands is their like. Any other bond to one counts as another species, and so as another step. Whether such a layer would form, or last at a process's temperature, isn't tested here. Each reactant and product is at its lowest found, in a cell of its own with the whole layer.", "the_layer_alone_in_rev-vdW-DF2": {"copies_by_their_bonds": {"O to 3 Ru": 4}}, "search": "The learned potential PET-MAD began 18 scans and 40 guesses with the bonds half made, tried tops in 64 further arrangements of the spectators, and refined the lowest. A further search put DFT's top on the clean face among the spectators. DFT tried only the lowest few paths, and a lower one may exist. Moves between sites, of the spectators too, are taken to be faster than the step.", "known_errors": ["Against 15 barriers of small molecules on Ru, Rh, Ir and NiAl, derived from measurements (three are those of functionals that match molecular beams, one of them RPBE), the mean absolute error was 0.41 eV (46% of the mean size) in rev-vdW-DF2, 0.50 (55%) in r²SCAN+rVV10, 0.35 (39%) in optB88-vdW and 0.16 (18%) in RPBE. On average rev-vdW-DF2 put the 7 from the gas 0.56 eV (77%) too low, the 5 splittings on the surface 0.29 eV (31%) too low and the 3 recombinations 0.28 eV (22%) too high. In rev-vdW-DF2, 29 differences between them of over 0.2 eV (0.87 on average) were 58% off, and 86% had the right sign. So rev-vdW-DF2 missed our pass mark (0.2 eV and 25%, with differences under 50% off and 85% right in sign). RPBE met it. Trends between faces are barely tested. No measured case had a halogen, a precursor or a large ligand, or was on Mo or a silicide.", "In all 26 whole reactions that were checked against tabulated enthalpies (of metal halides, carbonyls and RuO₄), all four methods put the way from the gaseous precursor to the film too far uphill, by a mean 1.6 to 1.9 eV a molecule (47% to 57% of the mean size). Their spread doesn't show this error, and how it's shared among the steps is unknown.", "That check is of clean faces. Among spectators only two values were checked, water's binding among O on Ru and CO's barrier to burning among O on Rh (with 0.44 of a layer, against the measured 0.5), and the mean absolute error was 0.18 eV (20% of the mean size) in rev-vdW-DF2, 0.33 (37%) in r²SCAN+rVV10, 0.18 (21%) in optB88-vdW and 0.27 (30%) in RPBE. These are too few for a pass.", "A lower arrangement may exist. A fragment that is no step's reactant has seldom had such a start.", "Of 161 random states and tops on covered faces, a search twice as long from another seed found one lower by over 0.1 eV for 29 (18%), by 1.12 eV at most, and only a higher one for 25. It found one for 1 of the 2 that had none.", "In 14 random cases with no spin in the narrower cells, VASP's r²SCAN+rVV10 gave the saddles' heights over their two ends within 0.008 eV of this program's on average (1.0% of their mean size), and 0.04 eV at worst."], "outcome": "The top is a saddle that was converged on DFT's forces, with a negative curvature along its mode. DFT relaxations from its two sides gave the structures before and after it. Those could stop at 0.05 eV/Å, so either may be a shelf and no true minimum.", "top_above_the_reactants_eV": {"covered": {"rev-vdW-DF2": 0.51, "r²SCAN+rVV10": 0.53, "optB88-vdW": 0.5, "RPBE": 0.62, "range": "0.12 eV, 22% of their mean size (0.03 eV without RPBE)"}, "clean": {"rev-vdW-DF2": 0.2, "r²SCAN+rVV10": 0.19, "optB88-vdW": 0.2, "RPBE": 0.21}}, "top_above_the_free_molecule_eV": {"covered": {"rev-vdW-DF2": -3.85, "r²SCAN+rVV10": -4.12, "optB88-vdW": -3.78, "RPBE": -2.37, "range": "1.75 eV, 50% of their mean size (0.34 eV without RPBE)", "signs": "agree"}, "clean": {"rev-vdW-DF2": -4.83, "r²SCAN+rVV10": -5.32, "optB88-vdW": -4.76, "RPBE": -3.33}}, "top_above_the_products_eV": {"covered": {"rev-vdW-DF2": 0.32, "r²SCAN+rVV10": 0.32, "optB88-vdW": 0.27, "RPBE": 0.6, "range": "0.33 eV, 87% of their mean size (0.05 eV without RPBE)"}, "clean": {"rev-vdW-DF2": 0.62, "r²SCAN+rVV10": 0.6, "optB88-vdW": 0.61, "RPBE": 0.92}}, "reaction_energy_eV": {"covered": {"rev-vdW-DF2": 0.19, "r²SCAN+rVV10": 0.21, "optB88-vdW": 0.23, "RPBE": 0.02, "range": "0.21 eV, 129% of their mean size (0.04 eV without RPBE)", "signs": "too near zero to tell"}, "clean": {"rev-vdW-DF2": -0.41, "r²SCAN+rVV10": -0.41, "optB88-vdW": -0.41, "RPBE": -0.72}}, "rise_of_the_top_from_the_clean_face_eV": {"rev-vdW-DF2": 0.98, "r²SCAN+rVV10": 1.2, "optB88-vdW": 0.98, "RPBE": 0.96, "range": "0.24 eV, 23% of their mean size (0.22 eV without RPBE)", "signs": "agree"}, "rates": {"about": "By transition-state theory, at kT/h over the highest in free energy of the top and the two sides, with no tunnelling, diffusion or count of equivalent paths. Where two fragments meet, a constant is per site, and is to be multiplied by both coverages. The adsorbate's atoms vibrate harmonically on a rigid slab, with imaginary modes and those under 50 cm⁻¹ raised to that, which understates the entropy of what is loosely bound. They leave out the layer's own vibrations and the entropy of its arrangements.", "°C": [200, 300, 400], "forward": {"rev-vdW-DF2_zero_point_change_to_the_top_eV": -0.02, "rev-vdW-DF2_prefactor_over_the_top_at_300_°C_per_s": "4.1e+12", "log10_rate_constant_per_s": {"rev-vdW-DF2": [7.4, 8.3, 9.0], "r²SCAN+rVV10": [7.1, 8.1, 8.8], "optB88-vdW": [7.5, 8.4, 9.0], "RPBE": [6.2, 7.3, 8.1], "range": [1.3, 1.1, 0.9], "range_without_RPBE": [0.4, 0.3, 0.2]}}, "backward": {"rev-vdW-DF2_zero_point_change_to_the_top_eV": -0.02, "rev-vdW-DF2_prefactor_over_the_top_at_300_°C_per_s": "1.4e+12", "log10_rate_constant_per_s": {"rev-vdW-DF2": [9.0, 9.6, 10.0], "r²SCAN+rVV10": [9.0, 9.5, 9.9], "optB88-vdW": [9.5, 10.0, 10.3], "RPBE": [6.0, 7.1, 7.8], "range": [3.5, 2.9, 2.5], "range_without_RPBE": [0.5, 0.5, 0.4]}}, "from_the_gas": {"about": "Of an ideal gas that is trapped at every collision, and then either leaves or takes this step, on 15 sites a nm². It assumes a free way to where the path begins, which may be a ready hole in the layer, so the real chance may be orders of magnitude lower.", "collisions_per_site_and_s_at_10_Pa": [7000.0, 6400.0, 5900.0], "log10_chance_per_collision_if_the_way_in_is_free": {"rev-vdW-DF2": [0.0, 0.0, 0.0], "r²SCAN+rVV10": [0.0, 0.0, 0.0], "optB88-vdW": [0.0, 0.0, 0.0], "RPBE": [0.0, 0.0, 0.0], "range": [0.0, 0.0, 0.0], "range_without_RPBE": [0.0, 0.0, 0.0]}}}, "in_rev-vdW-DF2": {"apart": {"RuO2*": "Ru to 4 Ru; O to 1 Ru (×2)", "RuO*": "Ru to 3 Ru", "O*": "O to 3 Ru"}, "along_the_path": {"before": {"eV_against_the_top_on_the_structures_mesh": -0.35, "parting_Ru1–O3_Å": 2.0, "bonded": "Ru to 3 Ru; O to 1 Ru; O to 2 Ru"}, "top": {"eV_against_the_top_on_the_structures_mesh": 0.0, "parting_Ru1–O3_Å": 2.64, "bonded": "Ru to 3 Ru; O to 1 Ru; O to 3 Ru"}, "after": {"eV_against_the_top_on_the_structures_mesh": -0.02, "parting_Ru1–O3_Å": 3.03, "bonded": "Ru to 3 Ru; O to 1 Ru; O to 3 Ru"}}, "at_the_top": {"bonds_to_the_slab_Å": {"Ru1–Ru(s)": [2.37, 2.56, 2.61], "O2–Ru(s)": [1.94], "O3–Ru(s)": [1.99, 2.03, 2.21]}, "own_bonds_Å": {"Ru1–O2": 1.87}, "bader_charge_e": -1.19, "bader_charges_e": {"Ru1": 0.47, "O2": -0.79, "O3": -0.87}, "work_function_eV": {"the_layer_alone": 5.46, "with_it": 5.39}, "wavenumbers_cm-1": "85i 96 128 175 206 333 426 490 550", "to_the_nearest_spectators_Å": ["O3–O(l) 3.04", "O2–O(l) 3.84", "Ru1–O(l) 4.97"], "structure_Å": "Ru1 0.00 0.00 1.82; O2 0.27 -1.85 1.81; O3 -1.13 2.34 1.36; Ru(s) -1.31 -0.53 -0.09; Ru(s) 0.25 1.86 0.00; Ru(s) 1.69 -0.50 -0.04; Ru(s) 0.19 -2.72 0.08; Ru(s) -2.52 1.85 -0.03; Ru(s) -1.07 4.14 0.07; O(l) -2.53 5.03 1.15; O(l) -2.59 -4.33 1.17; O(l) 4.20 2.60 1.25"}}, "doubts": ["The barrier to getting through the layer from the gas has no estimate here, and may be what limits this step."], "run_times": ["a search for a fragment's layers with the learned potential PET-MAD (82 atoms): 707 s on 16 vCPUs (AMD EPYC).", "anneals by molecular dynamics, and relaxations with a learned potential, and not DFT (68 atoms): 100 s on one shared H100.", "relaxations with a learned potential, and not DFT (68 atoms): 1 s on one shared H100.", "rev-vdW-DF2 relaxation of a slab in our DFT code, 5 runs (68 atoms): 27 to 167 s each on 16 vCPUs (AMD EPYC, Intel Xeon).", "rev-vdW-DF2 single point on a slab in our DFT code, with a search for lower electronic states, 3 runs (68 to 71 atoms): 15 to 418 s each on 16 vCPUs (AMD EPYC, Intel Xeon).", "a search for a fragment's poses with the learned potential PET-MAD (67 atoms): 90 s on 16 vCPUs (AMD EPYC).", "a search for a step's saddles with the learned potential PET-MAD, 4 runs (67 to 71 atoms): 546 to 1,274 s each on 16 vCPUs (AMD EPYC, Intel Xeon).", "a search for a fragment's poses among spectators with the learned potential PET-MAD (71 atoms): 95 s on 16 vCPUs (AMD EPYC).", "rev-vdW-DF2 search for a saddle and its ends in our DFT code, with the learned potential PET-MAD choosing the steps, 2 runs (71 atoms): 434 to 808 s each on 16 vCPUs (AMD EPYC).", "r²SCAN+rVV10 single point on a slab in our DFT code, with a search for lower electronic states, 2 runs (68 to 71 atoms): 116 to 234 s each on 16 vCPUs (AMD EPYC, Intel Xeon).", "optB88-vdW single point on a slab in our DFT code, with a search for lower electronic states, 2 runs (68 to 71 atoms): 42 to 57 s each on 16 vCPUs (AMD EPYC, Intel Xeon).", "RPBE single point on a slab in our DFT code, with a search for lower electronic states, 2 runs (68 to 71 atoms): 25 to 38 s each on 16 vCPUs (AMD EPYC).", "rev-vdW-DF2 force constants of an adsorbate by finite differences in our DFT code (71 atoms): 186 s on 16 vCPUs (AMD EPYC)."]}